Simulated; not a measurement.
{"formula": "BiTaO4", "space_group": "I4_1/a", "property": "phonon spectrum", "method": {"name": "harmonic phonons by finite displacements in r²SCAN", "program": "Our DFT code for the forces and phonopy 4.13 for the interpolation, with our own scripts for the force constants and sums", "known_error": "In our tests of r²SCAN, 11 of 136 crystals with a measured structure had an imaginary mode, and in 7 crystals whose lowest mode was at 20i to 73i cm⁻¹, VASP's lay within 9 cm⁻¹ of it."}, "notes": ["The force constants are from frozen waves at 4 distinct wavevectors, on a superlattice that is at least 10 Å across.", "The LO–TO splitting is from Born charges and ε∞ found by perturbation theory in our DFT code with r²SCAN.", "The zone's boundary is listed only where a wave doubles the cell.", "A negative frequency is an imaginary one.", "Wavevectors q are in the reciprocal axes of the conventional cell.", "The vibrations are calculated without spin–orbit coupling, which can shift them with such heavy atoms.", "The remaining notes are on the crystal's structure and ground state.", "With spin–orbit coupling a gap in r²SCAN is usually too narrow, so it needn't be nearer the real one than the gap without."], "caution": "Some of these results are doubtful; see the notes after them.", "values": {"has_imaginary_modes": true, "most_imaginary_frequency_cm-1": -28, "most_imaginary_at": "q = (1/2, 0, 1/2)", "highest_frequency_cm-1": 823, "optical_frequencies_at_gamma_cm-1": [60, 63, 74, 74, 87, 87, 116, 126, 126, 128, 128, 173, 222, 239, 269, 269, 281, 281, 316, 318, 381, 381, 384, 405, 488, 608, 608, 632, 639, 645, 645, 805, 808], "frequencies_at_zone_boundary_cm-1": {"q = (1/2, 0, 1/2)": [-28, 13, 51, 64, 77, 86, 95, 107, 110, 112, 124, 132, 134, 162, 170, 206, 238, 268, 280, 304, 331, 333, 352, 362, 382, 391, 405, 435, 607, 615, 623, 642, 689, 769, 801, 815], "q = (0, 0, 1)": [35, 35, 45, 45, 45, 45, 88, 88, 109, 109, 122, 122, 144, 144, 211, 211, 221, 221, 302, 302, 308, 308, 384, 384, 388, 388, 435, 435, 599, 599, 653, 653, 711, 711, 807, 807], "q = (1/2, 1/2, 0)": [45, 45, 66, 66, 74, 74, 95, 95, 122, 122, 145, 145, 155, 155, 184, 184, 253, 253, 285, 285, 325, 325, 374, 374, 398, 398, 403, 403, 612, 612, 632, 632, 714, 714, 806, 806]}, "dispersion_cm-1": {"(ζ, 0, 0)": {"ζ = 0": [0, 0, 0, 60, 63, 75, 75, 87, 89, 116, 126, 126, 128, 173, 192, 222, 239, 269, 269, 281, 316, 318, 347, 381, 381, 384, 405, 488, 608, 632, 639, 645, 645, 786, 805, 808], "ζ = 1/2*": [-32, 32, 52, 67, 76, 83, 89, 102, 117, 120, 124, 126, 138, 152, 174, 204, 235, 261, 283, 318, 329, 337, 353, 361, 387, 390, 391, 436, 607, 611, 637, 640, 685, 768, 798, 817], "ζ = 2/3*": [-37, -21, 51, 65, 66, 73, 81, 97, 119, 119, 128, 136, 139, 146, 181, 195, 237, 256, 289, 309, 332, 356, 362, 367, 374, 390, 395, 433, 601, 610, 639, 642, 698, 748, 802, 815], "ζ = 1": [35, 35, 45, 45, 45, 45, 88, 88, 109, 109, 122, 122, 144, 144, 211, 211, 221, 221, 302, 302, 308, 308, 384, 384, 388, 388, 435, 435, 599, 599, 653, 653, 711, 711, 807, 807]}, "(ζ, ζ, 0)": {"ζ = 0": [0, 0, 0, 60, 63, 75, 75, 87, 89, 116, 126, 126, 128, 173, 192, 222, 239, 269, 269, 281, 316, 318, 347, 381, 381, 384, 405, 488, 608, 632, 639, 645, 645, 786, 805, 808], "ζ = 1/8*": [-10, 14, 43, 54, 74, 77, 86, 90, 101, 119, 121, 132, 134, 161, 191, 225, 229, 270, 275, 282, 309, 315, 360, 368, 380, 393, 402, 476, 605, 634, 636, 638, 655, 785, 804, 810], "ζ = 1/4*": [17, 36, 51, 65, 80, 85, 94, 106, 116, 119, 123, 137, 138, 141, 198, 216, 236, 263, 273, 296, 304, 320, 352, 374, 379, 396, 401, 456, 602, 626, 634, 638, 670, 777, 799, 814], "ζ = 1/2": [45, 45, 66, 66, 74, 74, 95, 95, 122, 122, 145, 145, 155, 155, 184, 184, 253, 253, 285, 285, 325, 325, 374, 374, 398, 398, 403, 403, 612, 612, 632, 632, 714, 714, 806, 806]}, "(0, 0, ζ)": {"ζ = 0": [0, 0, 0, 60, 75, 75, 87, 87, 91, 116, 126, 126, 128, 128, 222, 239, 259, 269, 269, 281, 281, 316, 318, 381, 381, 405, 447, 488, 608, 608, 632, 645, 645, 759, 805, 808], "ζ = 1/2*": [22, 22, 46, 52, 52, 61, 80, 93, 93, 119, 120, 120, 140, 140, 213, 226, 239, 239, 281, 297, 297, 318, 341, 384, 384, 399, 440, 465, 601, 601, 651, 651, 663, 745, 806, 807], "ζ = 1": [35, 35, 45, 45, 45, 45, 88, 88, 109, 109, 122, 122, 144, 144, 211, 211, 221, 221, 302, 302, 308, 308, 384, 384, 388, 388, 435, 435, 599, 599, 653, 653, 711, 711, 807, 807]}}, "density_of_states": {"bin_width_cm-1": 50, "percent_of_modes": [5, 15, 16, 5, 5, 6, 8, 11, 4, 1, 0, 0, 11, 2, 2, 3, 4], "percent_imaginary": 1.4}, "mean_frequency_cm-1": null, "zero_point_energy_meV_per_atom": null, "vibrational_entropy_J_per_K_mol_atoms": null, "isochoric_heat_capacity_J_per_K_mol_atoms": null}, "structure": {"origin_choice": 2, "cell": {"a": 5.324, "c": 11.322}, "sites": [["Bi", "4a", 0, 0.25, 0.125], ["Ta", "4b", 0, 0.25, 0.625], ["O", "16f", 0.1718, 0.0073, 0.7137]], "relaxed_in": "r²SCAN", "starting_structure": "a calculated one from the Alexandria database"}, "ground_state": {"method": "r²SCAN", "program": "our DFT code", "energy_above_hull_meV_per_atom": 66, "magnetic_order": "none"}, "notes_on_the_results": {"notes": ["There are imaginary modes at 1 of the 4 wavevectors that were calculated. The lowest calculated mode is 28i cm⁻¹ at q = (1/2, 0, 1/2). It has 56% of its kinetic energy on Ta, 28% on O and 17% on Bi. O moves furthest. So the crystal would distort at 0 K, unless zero-point motion prevents it. Heat can make such a structure stable, which harmonic phonons can't show. The interpolation between the waves goes down to 41i cm⁻¹, which may be its own error.", "The optical frequencies at Γ are without the shift of the longitudinal modes, which takes none above the highest.", "The sums over the modes don't count as values, since they need every mode to be real. With every imaginary mode, which is 1.4% of all, taken as a real one of the same size, the sums over the zone give a mean frequency of 314 cm⁻¹, a zero-point energy of 58.5 meV per atom, and at 298 K an entropy of 26.4 and a heat capacity of 19.8 J/(K·mol of atoms). The lowest gap in the spectrum runs from 488 to 599 cm⁻¹.", "The dispersion's lines are in the reciprocal axes of the conventional cell, and run from Γ up to the wave that doubles the primitive cell. A point with * is interpolated, which is least sure for the lowest branches, and can make a real mode imaginary. At ζ = 0 the longitudinal modes have their shift for that direction. A mode with * that lies below the lowest calculated one may be the interpolation's own error. Here the interpolation may well make the lowest modes too soft.", "The remaining notes are on the crystal's structure and ground state.", "The crystal lies 66 meV per atom above another structure of this formula, a measured one (COD 1532721) in space group Pnna.", "Without spin–orbit coupling, a wide gap in r²SCAN of an oxide of Bi is typically within about 10% of the measured edge of absorption."]}, "run_times": {"this_property": ["Our DFT code, r²SCAN single point, 43 runs: from 7 s (12 atoms, 72 k-points) to 34 s (24 atoms, 36 k-points) on 4 vCPUs (AMD EPYC), summing to 17 min.", "Our DFT code, r²SCAN DFPT permittivity and Born charges with their ground state (12 atoms, 75 k-points, further k-points of its own for the field's response): 10 s on 16 vCPUs (AMD EPYC).", "phonopy, phonon spectrum and thermal properties from given force constants (12 atoms): 6 s on 4 vCPUs (AMD EPYC).", "phonopy, phonon density of states from given force constants (12 atoms): 3 s on 4 vCPUs (AMD EPYC).", "phonopy, phonon dispersion from given force constants (12 atoms): 2 s on 4 vCPUs (AMD EPYC).", "Together these used 72 vCPU-minutes."]}}